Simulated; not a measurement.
{"formula": "Na2SrThS4", "space_group": "P2/m", "property": "electric field gradients and quadrupole couplings", "method": {"name": "r²SCAN+rVV10", "program": "dft", "known_error": "In our tests on 74 crystals, 83 quadrupole couplings of various elements lay typically 10% from the measured ones, and within 25% four times in five, though small ones can be far off."}, "notes": ["The gradients are for atoms at rest. Vzz is the tensor's principal value of largest size. A coupling is the size of eQVzz/h, for the isotope's tabulated quadrupole moment Q (Stone, IAEA, INDC(NDS)-0833, 2021). A site's number counts its element's sites in the structure's order.", "Spin–orbit coupling is left out, which can move the gradients at and beside Th. In our tests it moved some heavy elements' by next to nothing, and Bi's in Bi₂Se₃ by over half.", "We haven't compared a gradient at Th with measurement, so the known error doesn't cover it.", "The remaining notes are on the crystal's structure and ground state.", "The gap in r²SCAN+rVV10 is typically 20 to 30% too narrow, by our tests."], "caution": "Some of these results are doubtful; see the notes after them.", "values": {"sites": {"Na1": {"Vzz_1e21_V_per_m2": -0.194, "asymmetry": 0.2, "Vzz_axis": "at 67° to its shortest bond (to S)", "isotope": "23Na", "quadrupole_coupling_size_MHz": 0.487, "highest_NQR_line_MHz": 0.245}, "Na2": {"Vzz_1e21_V_per_m2": 0.152, "asymmetry": 0.32, "Vzz_axis": "at 44° to its shortest bond (to S)", "isotope": "23Na", "quadrupole_coupling_size_MHz": 0.383, "highest_NQR_line_MHz": 0.195}, "Sr": {"Vzz_1e21_V_per_m2": 3.27, "asymmetry": 0.37, "isotope": "87Sr", "quadrupole_coupling_size_MHz": 24.1, "highest_NQR_line_MHz": 3.97}, "Th": {"Vzz_1e21_V_per_m2": 18.3, "asymmetry": 0.91, "isotope": "229Th", "quadrupole_coupling_size_MHz": 1379, "highest_NQR_line_MHz": 370}, "S1": {"Vzz_1e21_V_per_m2": 0.28, "asymmetry": 0.16, "isotope": "33S", "quadrupole_coupling_size_MHz": 0.474, "highest_NQR_line_MHz": 0.238}, "S2": {"Vzz_1e21_V_per_m2": -1.63, "asymmetry": 0.02, "isotope": "33S", "quadrupole_coupling_size_MHz": 2.74, "highest_NQR_line_MHz": 1.37}}}, "structure": {"cell": {"a": 6.973, "b": 4.183, "c": 7.245, "beta": 109.84}, "sites": [["Na", "1a", 0, 0, 0], ["Na", "1f", 0, 0.5, 0.5], ["Sr", "1e", 0.5, 0.5, 0], ["Th", "1g", 0.5, 0, 0.5], ["S", "2m", 0.2617, 0, 0.7349], ["S", "2n", 0.2628, 0.5, 0.2692]], "relaxed_in": "r²SCAN+rVV10", "starting_structure": "a calculated one from the Alexandria database"}, "ground_state": {"method": "r²SCAN+rVV10", "program": "dft", "energy_above_hull_meV_per_atom": 26, "magnetic_order": "none"}, "notes_on_the_results": {"notes": ["Where the asymmetry is near 1, Vzz's sign and axis say little."]}, "run_times": {"this_property": ["r²SCAN+rVV10 single point with electric field gradients (8 atoms, 200 k-points): 23 s on 4 vCPUs (Intel Xeon)."]}}